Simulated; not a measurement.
{"formula": "Ba4Sn2O", "space_group": "P2_1/m", "property": "Seebeck coefficient against doping and temperature", "of": {"carriers": "electrons"}, "method": {"name": "Boltzmann equation at a constant relaxation time, on HSE06's bands with spin–orbit coupling, as our own script fitted them to its levels and r²SCAN's", "program": "The DFT code and BoltzTraP2 26.3.1", "known_error": "In our tests on five undoped semimetals at 300 K, it had the wrong sign in two, and missed the measured coefficients by 8 to 79 μV/K, while it gave another, Fe₂VAl, a false gap of about 1 eV. In later tests with the DFT code on ScAs and WSi₂, whose bands overlap by over 1 eV, it had the right signs, and missed their small coefficients by up to 7 μV/K. In our tests on 16 doped crystals with gaps under 1 eV in r²SCAN, it missed 66 measured coefficients by 20 μV/K in the median, and nine in ten by under 70. Our checks add no k-points between the lines that a note describes, so a value can occasionally be off by several times what they show, above all where many bands cross near an edge, as in a supercell."}, "notes": ["Each mass is that of one parabolic band with as many electrons and the same conductivity or Seebeck coefficient. Those are of the electrons alone, and count the undoped crystal's own among them.", "The values without an axis are for grains of all orientations side by side. In so low a symmetry the axes are the conductivity's principal ones, which are found anew at each doping and temperature.", "While one sign of carrier conducts, the coefficient depends on how the relaxation time changes with energy, and not on its length. The second set of values has scattering in proportion to the density of states, which in doped crystals missed measurements by more, nearly always falling short, and sometimes had the wrong sign. Among undoped semimetals it had the measured sign in CoSi, NbP, NbAs, TaAs and ScAs, but on r²SCAN's bands not in Fe₂VAl.", "The highest power factor is sought among the dopings of 10¹⁷ to 10²¹ per cm³ that give the coefficient the carriers' own sign, and leave the Fermi level within 0.5 eV of the overlap.", "Doping only moves the Fermi level in the static crystal's bands, which is crude at 10²¹ per cm³. Phonon drag and polarons are left out, and whether the crystal can be so doped or so heated isn't calculated."], "caution": "Some of these results are doubtful; see the notes after them.", "structure": {"cell": {"a": 8.376, "b": 7.612, "c": 8.923, "beta": 104.19}, "sites": [["Ba", "2e", 0.076, 0.25, 0.377], ["Ba", "2e", 0.5858, 0.25, 0.4387], ["Ba", "4f", 0.2723, 0.0026, 0.0656], ["Sn", "2e", 0.3591, 0.25, 0.7425], ["Sn", "2e", 0.9981, 0.25, 0.7585], ["O", "2e", 0.3152, 0.25, 0.2511]], "relaxed_in": "r²SCAN", "starting_structure": "a calculated one from the Alexandria database"}, "values": {"net_doping_per_cm3": [1e+18, 1e+19, 1e+20, 1e+21], "seebeck_coefficient_microvolt_per_K": {"300 K": [-17, -32, null, -30], "600 K": [-25, -31, -76, -60], "900 K": [-25, -28, -56, -79]}, "seebeck_coefficient_with_scattering_by_density_of_states_microvolt_per_K": {"300 K": [null, -5, null, -16], "600 K": [null, null, 7, null], "900 K": [null, null, null, null]}, "seebeck_coefficient_by_axis_microvolt_per_K": {"best conducting": {"300 K": [null, null, null, -38], "600 K": [null, null, null, -68], "900 K": [null, null, null, -83]}, "second": {"300 K": [null, null, null, -8], "600 K": [null, null, null, -30], "900 K": [null, null, null, -52]}, "third": {"300 K": [null, null, null, null], "600 K": [null, null, null, null], "900 K": [-94, -94, null, null]}}, "conductivity_over_relaxation_time_1e18_per_ohm_m_s": {"300 K": [null, null, null, null], "600 K": [null, null, null, 29], "900 K": [null, null, null, 27]}, "conductivity_over_relaxation_time_by_axis_1e18_per_ohm_m_s": {"best conducting": {"300 K": [null, null, null, 64], "600 K": [null, null, null, 59], "900 K": [null, null, null, 54]}, "second": {"300 K": [null, null, null, 17], "600 K": [null, null, null, 16], "900 K": [null, null, null, 15]}, "third": {"300 K": [null, null, null, null], "600 K": [null, null, null, null], "900 K": [5.3, 5.4, 6.1, null]}}, "undoped_seebeck_coefficient_microvolt_per_K": {"300 K": -16, "600 K": null, "900 K": -24}, "undoped_seebeck_coefficient_with_scattering_by_density_of_states_microvolt_per_K": {"300 K": null, "600 K": null, "900 K": null}, "undoped_seebeck_coefficient_by_axis_microvolt_per_K": {"best conducting": {"300 K": null, "600 K": null, "900 K": null}, "second": {"300 K": null, "600 K": null, "900 K": null}, "third": {"300 K": null, "600 K": null, "900 K": -94}}, "undoped_conductivity_over_relaxation_time_1e18_per_ohm_m_s": {"300 K": null, "600 K": null, "900 K": null}, "undoped_conductivity_over_relaxation_time_by_axis_1e18_per_ohm_m_s": {"best conducting": {"300 K": null, "600 K": null, "900 K": null}, "second": {"300 K": null, "600 K": null, "900 K": null}, "third": {"300 K": null, "600 K": null, "900 K": 5.3}}, "undoped_carriers_of_each_sign_per_cm3": {"300 K": 3e+19, "600 K": 7.7e+19, "900 K": 1.4e+20}, "fermi_level_above_the_conduction_band_bottom_eV": {"300 K": [0.03, 0.04, 0.08, 0.26], "600 K": [0.02, 0.03, 0.06, 0.25], "900 K": [0.01, 0.01, 0.04, 0.23]}, "conductivity_mass_in_electron_masses": {"300 K": [null, null, null, null], "600 K": [null, null, null, 0.98], "900 K": [null, null, null, 1.1]}, "seebeck_mass_in_electron_masses": {"300 K": [0.87, 0.88, null, 1.0], "600 K": [1.0, 1.0, 1.0, 1.0], "900 K": [1.1, 1.1, 1.1, 1.0]}, "highest_power_factor_over_relaxation_time_1e10_W_per_m_K2_s": {"300 K": null, "600 K": null, "900 K": null}, "doping_at_that_power_factor_per_cm3": {"300 K": null, "600 K": null, "900 K": null}, "seebeck_coefficient_at_that_power_factor_microvolt_per_K": {"300 K": null, "600 K": null, "900 K": null}, "overlap_of_these_bands_eV": 0.05}, "ground_state": {"method": "r²SCAN", "program": "dft", "energy_above_hull_meV_per_atom": 90, "magnetic_order": "none"}, "notes_on_the_results": {"notes": ["The bands are r²SCAN's, corrected by a fit to HSE06's own levels at 47 k-points. Near the edges the fit misses a point that is left out of it by about 17 meV, on average.", "The bands have an overlap of 0.05 eV. A narrow gap or an overlap can change much with the method, and these results with it. HSE06 was made self-consistent on a thin k-mesh, which can widen a narrow gap by about 0.05 eV.", "Within 0.3 eV of their bottom, the conduction bands have minima at a point near k = (0.21, 0, −0.13) (2 valleys), at the zone-boundary point k = (0.5, 0, 0) (one valley, 0.06 eV higher) and at the zone-boundary point k = (0.5, 0, 0) (one valley, 0.13 eV higher). Here k is in the reciprocal axes of the conventional cell. Valleys with a barrier of under 15 meV between them count as one. Where two bands cross, the interpolation can make the crossing look like a valley.", "The sums count the calculated bands' states within 1.2 eV of the band edges, with BoltzTraP2's limit on the Fermi function's argument (fd._FD_XMAX) set to 60. For the second set, our script finds the mean squared velocity at each energy in bins of 0.005 meV, on up to eight randomly shifted k-meshes.", "BoltzTraP2 interpolated the bands from 1,970 k-points that symmetry leaves distinct, and misses further points near the edges by about 2 meV. The crystal's lattice planes lie up to 8.7 Å apart, so each k-point near a band edge was put on a line of 16 across the zone, at right angles to those planes. As a check, the sums were repeated with lines of half as many, and with a Fourier series that is smoother from one line to the next, and on a coarser mesh of the interpolated bands, each time with other random shifts. That changes the given tables of Seebeck coefficients and conductivities by 5% or less, with a coefficient's size taken as at least 86 μV/K and at most 500. Any that it changes by over 5%, or doesn't give, is null, as is an axis's coefficient wherever its conductivity is. So is any mass or power factor that rests on one, or itself changes by over 10%, or whose best doping isn't settled.", "If the real crystal has a gap, even HSE06 may leave it too narrow or closed, since the structure was relaxed without one, which can move the bonds that set it.", "The undoped crystal's own electrons and holes change the coefficient by 10 μV/K or more up to 10²⁰ per cm³ at 300 K, up to 10²⁰ at 600 K and up to 10²⁰ at 900 K, and the second set's often at heavier doping and lower temperature too. Those values hang on the overlap, and on giving electrons and holes the same relaxation time.", "The undoped values hang on the overlap, and the coefficient above all on the assumption that electrons and holes have the same relaxation time.", "The remaining notes are on the crystal's structure and ground state.", "The ground state's bands, in r²SCAN, touch or overlap only slightly, and that functional can close a real gap."]}, "run_times": {"this_property": ["r²SCAN+SOC single point with band energies, 11 runs (14 atoms, 96 k-points): from 32 s (bands at 5 k-points) to 2.7 min (bands at 70 k-points) on 16 vCPUs (AMD EPYC), summing to 15 min.", "Gaussian-process model of a hybrid's correction to the bands, 4 runs: 2 to 3 s each on 4 vCPUs (Intel Xeon), summing to 10 s.", "HSE06+SOC single point with band energies, 3 runs (14 atoms, 8 k-points, light settings): from 90 s (bands at 12 k-points) to 2.6 min (bands at 18 k-points) on 32 vCPUs (AMD EPYC), summing to 5.9 min.", "r²SCAN+SOC single point with band energies, 16 runs (14 atoms, 96 k-points): from 98 s (bands at 95 k-points) to 6.0 min (bands at 94 k-points) on 16 vCPUs (Intel Xeon), summing to 53 min.", "BoltzTraP2, band interpolation and Boltzmann transport, 4 runs (14 atoms): from 34 s (10 bands, 1,287 irreducible k-points) to 64 s (11 bands, 1,970 irreducible k-points) on 4 vCPUs (AMD EPYC), summing to 3.2 min.", "BoltzTraP2, band interpolation and search for valleys (14 atoms, 11 bands, 466 irreducible k-points): 8 s on 4 vCPUs (AMD EPYC).", "Together these used 22 vCPU-hours."]}}